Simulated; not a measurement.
{"material": "amorphous Ga₁₁Te₈₉", "family": "selector and phase-change alloys", "design": {"base": "Te", "second": "Ga", "second_percent": 11, "third": null, "third_percent": 0, "fourth": null, "fourth_percent": 0}, "nominal_atomic_percent": {"Ga": 11.0, "Te": 89.0}, "method": "One cell of this glass. A learned potential (a NEP) made a melt of about 100 atoms at 1400 K. The DFT code then cooled it on r²SCAN+rVV10's own forces, from 1200 to 300 K at 14 K/ps under 0.3 GPa, at Γ, with large-core PAW datasets, a cutoff of 300 eV, a smearing of 0.15 eV, steps of 12 fs and a loose convergence of the electrons. It then relaxed the atoms and the volume at 0 K, with its usual datasets. One cell's values scatter about the glass's. The load was chosen to bring six trial glasses near their measured densities when a learned potential cooled them. So fast a quench leaves more disorder than a real glass has, and the composition may really crystallise or unmix. The DFT code calculated the cells in r²SCAN+rVV10 at Γ, without spin. A cell counts as relaxed if no force is over 0.15 eV/Å. A learned potential proposes how the ions follow a strain or a field, and directions in which it slides are pinned. That can leave one cell's modulus a fifth too high. The moduli are Voigt's averages, an upper bound. Neighbours are counted within 0.4 Å of the sum of their covalent radii but not across four-membered rings, and their means are over the atoms. The mean bond length averages each kind of bond's median. The formation energy is from the elements' crystals, in the same build and at the same cutoff but on their own k-meshes, with no correction. The electrons' responses are plain r²SCAN's. ε∞ and the Born charges are by perturbation theory, on a shifted 2×2×2 mesh. The spectrum is the DFT code's, of independent electrons on a 2×2×2 mesh, with the empty bands raised by HSE06's shift. Tauc's line is fitted where α is 100,000 to 400,000 per cm. The index is at 1550 nm, from that spectrum alone. The index leaves out the defects' absorption, below the Tauc gap or under 0.25 eV in r²SCAN. From that cut up to the foot of the range of Tauc's fit, or to 0.2 eV above the cut if that is higher, ε₂ is capped by a curve of Tauc's form, (1 − cut/E)², which is scaled to meet the spectrum there, so that ε₂ falls to zero with no step. That shape is a choice. The cut, and the share of ε₂ that the cap keeps, are the whole glass's. A nearly gapless cell's index can be a fifth from the others'. In plain r²SCAN this cell's gap is 0.72 eV at Γ, but 0.58 eV on the spectrum's mesh, so a gap at Γ overstates its band gap.", "check_against_measurements": "None of these values has been checked against measurements.", "atoms_in_the_cell": {"Ga": 12, "Te": 91}, "density_g_per_cm3": 5.552, "youngs_modulus_gpa": null, "mean_coordination": 2.583, "mean_bond_length_angstrom": 2.789, "formation_energy_ev_per_atom": -0.004, "static_dielectric_constant": 38.41, "refractive_index": 4.567, "tauc_gap_ev": null, "bulk_modulus_gpa": null, "shear_modulus_gpa": null, "electronic_dielectric_constant": 17.166, "hse06_gap_between_levels_at_gamma_ev": 1.009, "failures": [], "structure_relaxed_by_dft": {"cubic_cell_side_angstrom": 15.499, "positions_angstrom": {"Ga": [[12.487, 5.988, 9.591], [1.503, 9.658, 14.045], [10.582, 9.315, 6.805], [7.871, 5.848, 13.592], [7.726, 11.437, 8.653], [10.855, 13.057, 6.957], [9.999, 15.337, 4.879], [7.983, 10.087, 12.942], [10.872, 8.254, 15.051], [8.668, 15.462, 8.956], [1.038, 1.684, 10.601], [2.448, 8.745, 1.721]], "Te": [[3.187, 1.576, 3.988], [10.333, 11.246, 8.751], [6.938, 7.336, 1.581], [6.257, 1.184, 5.691], [4.031, 1.043, 13.543], [7.664, 2.378, 9.257], [12.488, 13.416, 12.228], [8.128, 10.417, 2.059], [13.403, 3.435, 15.288], [2.988, 15.136, 0.343], [5.477, 5.198, 10.697], [0.305, 5.476, 15.355], [4.782, 11.148, 15.478], [4.044, 13.532, 5.85], [4.631, 8.46, 3.192], [14.422, 12.09, 1.763], [5.006, 7.219, 7.308], [5.787, 4.359, 14.174], [1.427, 3.42, 2.924], [2.044, 3.31, 0.182], [1.106, 13.676, 8.901], [6.16, 4.57, 1.436], [10.82, 0.191, 7.481], [1.301, 13.725, 5.454], [14.575, 9.51, 13.034], [14.715, 14.365, 0.088], [6.375, 8.059, 13.288], [13.478, 12.697, 6.553], [14.807, 7.269, 9.376], [3.234, 10.924, 12.535], [9.255, 5.235, 11.424], [4.912, 12.27, 2.565], [13.417, 7.881, 0.244], [3.605, 11.568, 7.87], [4.922, 14.594, 9.774], [13.422, 4.556, 6.073], [3.731, 4.61, 7.172], [12.476, 15.276, 3.943], [15.003, 6.877, 12.136], [7.903, 0.615, 15.026], [15.066, 13.016, 13.19], [3.48, 5.766, 3.138], [10.115, 2.303, 14.421], [10.803, 9.83, 1.711], [0.084, 11.364, 10.23], [11.995, 3.043, 4.323], [11.985, 5.842, 12.173], [9.411, 6.177, 0.182], [8.165, 6.134, 7.653], [9.328, 14.689, 11.358], [2.805, 5.521, 10.069], [1.56, 6.534, 5.131], [8.524, 9.013, 5.175], [1.795, 11.102, 0.732], [10.972, 12.1, 14.079], [9.973, 14.211, 0.868], [6.45, 10.058, 6.754], [2.418, 15.145, 11.742], [1.32, 15.067, 2.984], [11.612, 1.113, 1.073], [12.695, 9.508, 5.348], [8.777, 3.652, 6.884], [2.607, 9.316, 6.367], [5.233, 3.748, 4.83], [6.654, 11.29, 11.004], [11.81, 12.737, 2.693], [12.903, 5.864, 2.169], [5.884, 7.983, 10.462], [9.136, 12.889, 5.026], [0.32, 8.197, 3.24], [4.325, 1.673, 8.564], [0.881, 10.846, 4.532], [10.425, 7.535, 8.79], [8.214, 1.296, 3.64], [1.594, 1.472, 8.05], [13.985, 10.166, 7.812], [6.662, 15.328, 12.559], [13.944, 14.506, 8.801], [12.733, 3.618, 8.562], [15.01, 1.659, 13.816], [13.985, 1.347, 11.208], [5.384, 14.835, 1.729], [9.501, 4.376, 3.779], [10.559, 9.512, 12.729], [2.583, 7.364, 14.932], [9.576, 2.282, 11.508], [2.354, 9.691, 10.232], [10.811, 6.82, 3.77], [7.627, 11.745, 15.044], [1.56, 3.898, 11.911], [6.969, 13.871, 7.763]]}}, "notes_on_the_results": {"why_null": "Values of tauc_gap_ev that aren't known to be sound are left out. Values of youngs_modulus_gpa, bulk_modulus_gpa and shear_modulus_gpa that aren't known to be sound are left out."}, "run_times": ["melt and quench on a learned NEP in LAMMPS, and an anneal on PET-MAD-S 1.6, of which only 4 hot melts are used here, 6 runs (97 to 104 atoms): 661 to 876 s each on 4 vCPUs (AMD EPYC).", "r²SCAN+rVV10 dynamics in the DFT code, for one of a quench's four stages, 16 runs (97 to 104 atoms): 155 to 258 s each on one H100.", "r²SCAN+rVV10 relaxation, 4 runs (97 to 104 atoms): 103 to 271 s each on 8 vCPUs (AMD EPYC).", "r²SCAN optical spectrum and HSE06 levels in the DFT code, 4 runs (97 to 104 atoms): 267 to 502 s each on 16 vCPUs (Intel Xeon).", "r²SCAN+rVV10 elastic constants in the DFT code, with the ions' moves proposed by the learned potential PET-MAD-S 1.6, 4 runs (97 to 104 atoms): 179 to 303 s each on 16 vCPUs (AMD EPYC, Intel Xeon).", "r²SCAN response to a field in the DFT code, 2 runs (103 to 104 atoms): 25 to 42 s each on one H100.", "r²SCAN+rVV10 force constants in the DFT code, along moves proposed by the learned potential PET-MAD-S 1.6, 2 runs (103 to 104 atoms): 108 to 155 s each on 16 vCPUs (AMD EPYC)."]}